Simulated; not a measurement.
{"material": "amorphous SiO₂/largely crystalline HfO₂ with an oxide layer of 75% Nb and 25% Zr", "family": "dipole layers between amorphous silica and largely crystalline hafnia", "design": {"dopant": "Nb", "codopant": "Zr", "share": 25}, "added_cations_1e14_per_cm2": {"Nb": 5.44, "Zr": 1.81}, "method": "Learned potentials made this structure. NEP89 quenched the two films, and PET-MAD relaxed them, and then, with every mass set to 25 u, melted the middle of the stack at 5000 K, held it at 3200 K for 4.5 ps, cooled it to 1400 K in 9 ps and then to 100 K, and relaxed it. r²SCAN at 500 eV (PAW, Γ point, dipole correction) then relaxed it for up to 12 steps, towards 0.12 eV/Å. Atoms tagged 0 stayed where the potentials put them, and those tagged 2 moved as one body. The undoped stacks' and crystalline oxides' values were calculated beforehand in the DFT code, with the same PAW files. A threshold shift is the vacuum step of a blank, which is the same stack with a layer of HfO₂, less this stack's.", "check_against_measurements": "This method missed its check: for six elements, differences between mean shifts were 0.32 V off, where 0.25 was allowed and predicting no change gives 0.44. That supports a large change's direction, and not its size. The other quantities are unchecked. No measured shift was compared for Nb. No measured shift was compared for Zr.", "limits": "There is no silicon channel, gate metal or fixed charge, and the layer was put at the interface by hand. The potentials have no explicit long-range electrostatics. PET-MAD's energies favour large dipoles more than r²SCAN's do, so it probably exaggerates differences between layers. The slab's free faces can set its gap. The melt's height is fixed by an assumed volume for each oxide, which the added thickness mostly repeats.", "note": "This is one small glass. Its step scatters from glass to glass by 0.6 to 1.2 V, depending on the layer, so only the mean of many is a prediction. A state's shares are as the DFT code divides it among the atoms, and another division would give other shares.", "zero_of_the_shifts": "The blank only adds HfO₂ to HfO₂, which should shift nothing, yet its vacuum step lies 0.26 ± 0.05 V from that of the stack with no layer, for an unknown cause. So the zero of these shifts is unsure by about that much, and those from the blank were mostly more negative than the measured ones. This layer's mean shift is negative from the blank and positive from the stack with no layer, so the calculation doesn't show which way it moves a threshold.", "threshold_shift_of_all_cells_V": {"mean": -0.156, "standard_error": 0.06, "cells": 126, "mean_from_the_stack_with_no_layer": 0.112}, "r2SCAN": {"vacuum_step_hafnia_less_silica_eV": -2.642, "slab_gap_eV": 2.848, "highest_filled_state_shares": {"Si": 0.05, "O": 0.95, "Hf": 0.0, "Nb": 0.0, "Zr": 0.0}, "lowest_empty_state_shares": {"Si": 0.0, "O": 0.3, "Hf": 0.09, "Nb": 0.59, "Zr": 0.02}, "threshold_shift_V": 1.037, "largest_force_left_eV_per_angstrom": 0.068, "dopants": {"Nb": {"effective_coordination_number": 4.77, "oxygen_bond_angstrom": 1.924, "share_of_its_oxygens_on_Si": 0.25, "share_of_its_oxygens_on_Hf": 0.58}, "Zr": {"effective_coordination_number": 4.7, "oxygen_bond_angstrom": 2.044, "share_of_its_oxygens_on_Si": 0.6, "share_of_its_oxygens_on_Hf": 0.6}}, "Si_O_Si_bridges": 39, "oxygens_on_one_Si": 18, "O_O_bonds": 0}, "structure_from_the_learned_potentials": {"cell_angstrom": [10.5, 10.5, 30.0], "elements": "Si Si O O Si O O Si O Si Si Si O O O O Si Si O O O O Si O O O O O Si O Si O O O O O Si O Si O Si O O O O O O O O O Si O Si Si Si Si O Si O O O O O Si Si O O O O O O Si O Hf O Hf O O O O O O O O O Hf O Hf Hf O O O O O O Hf Hf O Hf Hf O O O O O O Hf Hf O Hf Hf Hf O O Hf O Hf O O Hf O Hf O O Hf Hf O Hf O O O O O O Hf O O O O Hf O Hf O O Nb O O O O O O Nb O Zr O Nb Nb O O O O O Nb Zr O O O O O Nb O", "tags": "011000010001101000101101010110100101011010111000000101110001111011010101222121111121211212211212111121122221112122212222222212112221112211221111111111111111111111111111111", "positions_angstrom": [[4.136, 7.156, 6.502], [3.502, 10.311, 12.75], [3.9, 4.476, 14.266], [8.192, 3.64, 8.82], [0.783, 10.255, 6.154], [3.46, 0.611, 9.186], [5.888, 6.121, 8.72], [9.19, 6.873, 11.628], [10.328, 5.417, 8.099], [1.398, 2.364, 6.647], [1.23, 7.497, 6.073], [3.675, 6.438, 11.716], [4.883, 9.443, 12.773], [1.045, 3.868, 6.223], [2.486, 2.99, 10.028], [9.166, 0.664, 9.019], [3.33, 0.616, 7.578], [4.938, 7.411, 9.117], [3.058, 10.416, 16.872], [4.761, 0.127, 7.039], [7.33, 9.679, 14.107], [9.412, 3.533, 17.008], [5.347, 4.935, 7.698], [3.41, 1.026, 11.684], [4.253, 4.158, 8.608], [3.157, 0.516, 14.193], [7.31, 9.97, 7.255], [9.929, 7.372, 10.068], [5.445, 2.917, 17.243], [4.71, 5.647, 6.383], [8.697, 3.857, 10.352], [0.608, 2.029, 8.028], [0.932, 1.259, 5.518], [1.077, 0.846, 10.309], [3.703, 7.352, 8.061], [1.84, 5.68, 9.452], [5.804, 9.42, 7.323], [3.713, 4.962, 11.09], [7.14, 0.682, 14.692], [8.168, 1.87, 6.873], [10.43, 1.618, 9.457], [9.794, 10.191, 6.75], [0.871, 9.661, 14.587], [7.673, 3.154, 11.405], [10.121, 8.344, 12.229], [0.265, 6.257, 5.63], [1.03, 7.616, 7.702], [5.348, 8.243, 6.255], [2.071, 10.156, 7.172], [5.714, 8.797, 8.827], [7.937, 3.423, 7.247], [10.032, 2.915, 10.345], [8.584, 0.428, 7.497], [2.617, 1.404, 10.328], [2.976, 4.515, 9.689], [9.807, 5.112, 14.231], [6.418, 3.913, 7.07], [10.377, 4.962, 6.536], [2.784, 7.264, 5.645], [4.293, 7.458, 10.603], [8.306, 0.867, 15.829], [8.847, 5.369, 10.9], [9.245, 8.728, 16.418], [0.256, 6.779, 8.867], [5.254, 5.263, 13.969], [4.885, 6.473, 12.868], [2.973, 2.084, 6.949], [7.699, 7.431, 12.165], [0.846, 8.879, 5.303], [5.073, 8.538, 15.67], [8.918, 4.305, 6.292], [7.556, 3.287, 13.006], [3.552, 0.333, 24.633], [10.172, 7.331, 23.17], [6.038, 2.082, 22.87], [9.345, 5.649, 20.188], [6.036, 5.581, 22.877], [5.895, 6.26, 15.103], [0.863, 8.176, 18.098], [7.379, 1.374, 20.467], [3.544, 1.959, 19.319], [4.366, 8.406, 18.214], [0.787, 9.08, 22.877], [0.812, 2.215, 19.317], [0.784, 5.582, 22.883], [7.966, 4.935, 17.179], [5.304, 3.75, 18.682], [2.259, 2.082, 24.262], [5.07, 10.181, 16.933], [8.8, 3.83, 24.638], [8.761, 2.087, 22.674], [4.805, 7.155, 21.051], [6.108, 9.264, 20.09], [3.514, 2.088, 22.678], [6.197, 6.183, 17.849], [10.172, 3.831, 23.167], [2.312, 1.627, 20.795], [3.771, 5.631, 19.352], [2.445, 4.199, 15.556], [9.255, 1.952, 20.426], [6.037, 9.08, 22.874], [5.703, 0.795, 15.433], [9.76, 3.8, 21.047], [3.512, 9.079, 22.681], [3.55, 3.831, 24.636], [8.758, 5.58, 22.681], [2.258, 5.58, 24.266], [4.092, 8.968, 20.32], [7.478, 6.796, 20.456], [7.845, 8.726, 20.67], [2.258, 9.08, 24.265], [0.658, 8.955, 19.96], [8.801, 0.334, 24.628], [8.799, 7.331, 24.64], [7.507, 9.08, 24.262], [9.954, 7.557, 21.025], [10.175, 0.332, 23.161], [6.359, 3.83, 24.687], [3.509, 5.58, 22.68], [7.509, 2.082, 24.258], [3.549, 7.33, 24.635], [4.925, 0.332, 23.163], [6.362, 0.333, 24.688], [1.109, 3.83, 24.694], [2.443, 5.858, 20.851], [7.507, 5.58, 24.265], [1.518, 4.039, 17.463], [5.587, 2.017, 20.1], [1.112, 0.332, 24.688], [1.109, 7.333, 24.697], [6.359, 7.332, 24.69], [9.105, 9.349, 19.242], [4.531, 0.493, 21.069], [10.381, 0.38, 21.061], [4.921, 3.831, 23.162], [8.761, 9.077, 22.679], [7.769, 4.56, 19.244], [2.246, 7.822, 20.596], [0.787, 2.083, 22.874], [4.922, 7.329, 23.164], [5.406, 3.848, 21.07], [5.887, 5.526, 19.904], [9.034, 1.503, 18.437], [3.372, 5.945, 16.513], [10.345, 7.344, 16.765], [2.261, 9.305, 12.488], [9.988, 6.187, 13.009], [3.911, 3.108, 16.738], [2.443, 3.73, 20.746], [6.344, 4.288, 13.345], [0.278, 0.485, 16.983], [0.254, 2.389, 17.472], [9.334, 6.262, 18.115], [3.058, 3.832, 18.727], [8.886, 3.88, 13.732], [1.845, 0.382, 15.564], [8.674, 10.367, 17.395], [7.281, 1.804, 13.562], [2.27, 10.21, 20.061], [1.444, 2.278, 15.728], [6.632, 3.596, 16.43], [6.992, 9.708, 17.526], [1.047, 8.075, 13.304], [6.288, 8.19, 13.418], [2.295, 6.786, 12.492], [0.895, 7.241, 15.208], [9.091, 5.818, 15.576], [5.695, 1.46, 17.991], [0.791, 4.621, 14.614], [4.798, 7.047, 16.841], [0.805, 5.605, 19.846]]}, "structure_after_r2SCAN": {"cell_angstrom": [10.5, 10.5, 30.0], "elements": "Si Si O O Si O O Si O Si Si Si O O O O Si Si O O O O Si O O O O O Si O Si O O O O O Si O Si O Si O O O O O O O O O Si O Si Si Si Si O Si O O O O O Si Si O O O O O O Si O Hf O Hf O O O O O O O O O Hf O Hf Hf O O O O O O Hf Hf O Hf Hf O O O O O O Hf Hf O Hf Hf Hf O O Hf O Hf O O Hf O Hf O O Hf Hf O Hf O O O O O O Hf O O O O Hf O Hf O O Nb O O O O O O Nb O Zr O Nb Nb O O O O O Nb Zr O O O O O Nb O", "tags": "011000010001101000101101010110100101011010111000000101110001111011010101222121111121211212211212111121122221112122212222222212112221112211221111111111111111111111111111111", "positions_angstrom": [[4.136, 7.156, 6.502], [3.645, 10.245, 12.617], [4.076, 4.296, 14.065], [8.192, 3.64, 8.82], [0.783, 10.255, 6.154], [3.46, 0.611, 9.186], [5.888, 6.121, 8.72], [9.315, 6.822, 11.598], [10.328, 5.417, 8.099], [1.398, 2.364, 6.647], [1.23, 7.497, 6.073], [3.83, 6.352, 11.709], [5.061, 9.437, 12.595], [1.045, 3.868, 6.223], [2.485, 2.985, 10.039], [9.166, 0.664, 9.019], [3.33, 0.616, 7.578], [4.938, 7.411, 9.117], [3.382, 10.251, 16.785], [4.761, 0.127, 7.039], [7.59, 9.556, 13.959], [9.724, 3.394, 16.844], [5.347, 4.935, 7.698], [3.446, 1.027, 11.66], [4.253, 4.158, 8.608], [3.41, 0.374, 14.112], [7.31, 9.97, 7.255], [9.941, 7.388, 10.06], [5.774, 2.669, 17.014], [4.71, 5.647, 6.383], [8.777, 3.836, 10.303], [0.608, 2.029, 8.028], [0.932, 1.259, 5.518], [1.094, 0.814, 10.308], [3.703, 7.352, 8.061], [1.852, 5.669, 9.482], [5.804, 9.42, 7.323], [3.817, 4.904, 11.051], [7.426, 0.551, 14.552], [8.168, 1.87, 6.873], [10.453, 1.589, 9.446], [9.794, 10.191, 6.75], [1.168, 9.452, 14.568], [7.763, 3.073, 11.308], [10.248, 8.282, 12.238], [0.265, 6.257, 5.63], [1.03, 7.616, 7.702], [5.348, 8.243, 6.255], [2.071, 10.156, 7.172], [5.714, 8.797, 8.827], [7.937, 3.423, 7.247], [10.112, 2.913, 10.31], [8.584, 0.428, 7.497], [2.622, 1.403, 10.318], [2.988, 4.501, 9.682], [10.035, 4.962, 14.076], [6.418, 3.913, 7.07], [10.377, 4.962, 6.536], [2.784, 7.264, 5.645], [4.371, 7.434, 10.629], [8.619, 0.726, 15.662], [8.954, 5.328, 10.866], [9.551, 8.564, 16.22], [0.256, 6.779, 8.867], [5.439, 5.096, 13.862], [5.071, 6.37, 12.841], [2.973, 2.084, 6.949], [7.828, 7.345, 12.131], [0.846, 8.879, 5.303], [5.353, 8.312, 15.463], [8.918, 4.305, 6.292], [7.75, 3.159, 12.9], [3.889, 0.148, 24.409], [10.509, 7.146, 22.946], [6.375, 1.896, 22.646], [9.669, 5.473, 19.984], [6.372, 5.396, 22.653], [6.072, 5.941, 15.105], [1.178, 8.008, 17.913], [7.698, 1.112, 20.283], [3.87, 1.78, 19.112], [4.664, 8.215, 18.015], [1.124, 8.894, 22.653], [1.09, 2.006, 19.155], [1.121, 5.397, 22.659], [8.236, 4.753, 16.99], [5.65, 3.536, 18.448], [2.596, 1.897, 24.038], [5.384, 9.949, 16.752], [9.137, 3.645, 24.414], [9.098, 1.902, 22.45], [5.136, 6.979, 20.845], [6.425, 9.064, 19.834], [3.851, 1.903, 22.454], [6.496, 6.002, 17.702], [10.508, 3.646, 22.942], [2.626, 1.477, 20.566], [4.127, 5.447, 19.149], [2.662, 3.985, 15.367], [9.558, 1.764, 20.228], [6.374, 8.895, 22.65], [5.989, 0.64, 15.3], [10.085, 3.616, 20.839], [3.849, 8.894, 22.457], [3.887, 3.646, 24.412], [9.095, 5.395, 22.457], [2.595, 5.395, 24.042], [4.412, 8.787, 20.096], [7.811, 6.631, 20.265], [8.157, 8.57, 20.452], [2.594, 8.894, 24.041], [0.987, 8.782, 19.758], [9.137, 0.149, 24.404], [9.136, 7.146, 24.416], [7.844, 8.894, 24.038], [10.282, 7.384, 20.817], [10.512, 0.146, 22.937], [6.696, 3.645, 24.463], [3.846, 5.395, 22.456], [7.846, 1.897, 24.034], [3.886, 7.145, 24.41], [5.262, 0.147, 22.939], [6.698, 0.148, 24.463], [1.446, 3.644, 24.469], [2.77, 5.673, 20.623], [7.844, 5.395, 24.04], [1.836, 3.825, 17.315], [5.926, 1.807, 19.882], [1.449, 0.147, 24.464], [1.446, 7.148, 24.473], [6.696, 7.146, 24.466], [9.417, 9.179, 19.031], [4.887, 0.296, 20.854], [10.664, 0.178, 20.854], [5.258, 3.646, 22.938], [9.098, 8.892, 22.455], [8.077, 4.364, 19.07], [2.58, 7.645, 20.377], [1.124, 1.898, 22.65], [5.258, 7.144, 22.94], [5.737, 3.646, 20.852], [6.237, 5.344, 19.719], [9.303, 1.348, 18.244], [3.623, 5.694, 16.4], [10.629, 7.168, 16.61], [2.428, 9.204, 12.375], [10.194, 6.083, 12.903], [4.235, 2.884, 16.519], [2.773, 3.562, 20.49], [6.553, 4.156, 13.267], [0.565, 0.308, 16.865], [0.533, 2.225, 17.314], [9.619, 6.078, 17.941], [3.458, 3.656, 18.477], [9.103, 3.743, 13.577], [2.147, 0.197, 15.496], [8.979, 10.182, 17.206], [7.521, 1.664, 13.423], [2.586, 10.05, 19.864], [1.692, 2.089, 15.581], [6.983, 3.344, 16.233], [7.308, 9.48, 17.288], [1.227, 7.972, 13.226], [6.418, 8.174, 13.286], [2.468, 6.669, 12.506], [1.178, 7.013, 15.084], [9.325, 5.663, 15.419], [6.009, 1.232, 17.817], [1.002, 4.426, 14.464], [5.065, 6.793, 16.675], [1.125, 5.46, 19.636]]}, "run_times": ["melt and quench of 2 cells with the learned potential PET-MAD, 64 runs (171 atoms): 4,089 to 6,558 s each on 4 vCPUs (AMD EPYC).", "r²SCAN relaxation, 128 runs (171 atoms): 105 to 1,025 s each on 16 vCPUs (AMD EPYC, Intel Xeon).", "HSE06 single point, 4 runs (171 atoms): 503 to 756 s each on 16 vCPUs (AMD EPYC)."]}